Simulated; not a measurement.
{"formula": "Sc5Mg4Hf", "space_group": "P4/mmm", "property": "magnetic ground state among collinear orders", "method": {"name": "r²SCAN", "program": "dft", "known_error": "On metals with no moment on V to Ni or in an f shell in our tests, it told rightly whether a magnet has a net moment or is an antiferromagnet in 4 of 7, gave moments to 7 of 18 that have no magnetic order, and made weak magnets' moments several times too large. Its competing phases and elements may have used any of our builds. Put on one zero, their energies agreed within 0.13 meV per atom in nine of ten, but about one magnetic run in fifty ended in another state."}, "notes": ["The values leave out spin–orbit coupling."], "values": {"magnetic_order": "none", "kind_of_order_is_decided_in_this_method": true, "net_moment_μB_per_formula_unit": 0.0}, "structure": {"cell": {"a": 3.25, "c": 22.167}, "sites": [["Sc", "1a", 0, 0, 0], ["Sc", "2g", 0, 0, 0.1999], ["Sc", "2g", 0, 0, 0.4027], ["Mg", "2h", 0.5, 0.5, 0.0999], ["Mg", "2h", 0.5, 0.5, 0.2993], ["Hf", "1d", 0.5, 0.5, 0.5]], "relaxed_in": "r²SCAN", "starting_structure": "a calculated one from the Alexandria database"}, "ground_state": {"method": "r²SCAN", "program": "dft", "energy_above_hull_meV_per_atom": 19}, "notes_on_the_results": {"notes": ["No lower state came from starting with parallel or opposed spins. The first, coarse run had moments, which died in the relaxation."]}}